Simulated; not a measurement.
{"formula": "MgTi2O2(PO4)2", "space_group": "Fdd2", "property": "relaxed structure and formation energy", "method": {"name": "r²SCAN", "program": "dft", "known_error": "On oxides and halides in our tests, it missed measured formation enthalpies by 0.07 eV per atom and volumes by 1% on average. Its competing phases and elements may have used any of our builds. Put on one zero, their energies agreed within 0.13 meV per atom in nine of ten, but about one magnetic run in fifty ended in another state."}, "notes": ["A learned potential took the relaxation's first steps, and DFT finished it. No distortion of lower symmetry was looked for, except any that an order of spins or orbitals brings, so the crystal may be unstable against one.", "The hull is built from a list of measured and predicted phases of these elements, in the same method. Most of those were relaxed by a learned potential and then loosely by DFT, which in a few left the potential's cell as it was.", "In our tests the cohesive energies of 22 transition metals missed by 0.4 eV per atom on average, and a compound carries its elements' errors in proportion.", "A label such as O1 counts that element's sites, in the structure's order.", "In a wide-gap oxide of Ti, V, Nb, Ta, Mo or W, the gap in r²SCAN is typically 0 to 15% below the measured edge of absorption, by our tests."], "values": {"formation_energy_eV_per_atom": -2.837, "energy_above_hull_meV_per_atom": 91, "cohesive_energy_eV_per_atom": 5.92, "band_gap_eV": 3.45, "gap_is_direct": true, "least_direct_gap_eV": 3.45, "density_g_per_cm3": 3.2, "volume_Å3_per_atom": 11.81, "magnetic_order": "none", "dimensions_of_bonding": 3, "is_polar": true, "nearest_neighbours_Å": {"P–O": 1.5, "Ti–O": 1.78, "Mg–O": 1.97}, "neighbours": {"Mg": "6 O (2 at 1.97, 2 at 2.14 and 2 at 2.42 Å)", "Ti": "5 O (4 at 1.78 to 1.89 and 1 at 2.13 Å)", "P": "4 O at 1.50 to 1.59 Å", "O1": "2 Ti at 1.78 and 1.84 Å (152° apart)", "O2": "1 P at 1.54 Å, 1 Ti at 2.13 Å and 1 Mg at 2.14 Å", "O3": "1 P at 1.53 Å and 1 Ti at 1.89 Å (P–O–Ti 152°)", "O4": "1 P at 1.59 Å, 1 Ti at 1.88 Å (P–O–Ti 128°) and 1 Mg at 2.42 Å", "O5": "1 P at 1.50 Å and 1 Mg at 1.97 Å"}, "shortest_distances_of_other_pairs_Å": {"Mg–Ti": 3.28, "Ti–Ti": 3.51}, "lowest_mixture_of_other_formulas": [{"formula": "MgTi4(PO4)6", "space_group": "R-3", "share_of_atoms": 0.467, "formation_energy_eV_per_atom": -2.796, "structure_is_from": "the Materials Project"}, {"formula": "Mg2P2O7", "space_group": "P2_1/c", "share_of_atoms": 0.293, "formation_energy_eV_per_atom": -2.772, "structure_is_from": "the Materials Project"}, {"formula": "TiO2", "space_group": "I4_1/amd", "share_of_atoms": 0.24, "formation_energy_eV_per_atom": -3.326, "structure_is_from": "the Materials Project"}], "energy_above_that_mixture_meV_per_atom": 79}, "measured": ["Measured on MgTi2(PO5)2 (P21/c): band gap 3.37 eV (powder, diffuse reflectance)."], "structure": {"cell": {"a": 10.992, "b": 17.492, "c": 7.373}, "sites": [["Mg", "8a", 0, 0, 0], ["Ti", "16b", 0.1217, 0.1588, 0.5878], ["P", "16b", 0.0113, 0.188, 0.0008], ["O", "16b", 0.0105, 0.1019, 0.4744], ["O", "16b", 0.0191, 0.3863, 0.6044], ["O", "16b", 0.0278, 0.166, 0.8011], ["O", "16b", 0.1052, 0.2583, 0.4963], ["O", "16b", 0.1151, 0.2325, 0.0789]], "relaxed_in": "r²SCAN", "before_relaxation": {"source": "a calculated one from the Alexandria database", "space_group": "Fdd2", "cell": {"a": 11.148, "b": 17.754, "c": 7.45}, "sites": [["Mg", "8a", 0, 0, 0], ["Ti", "16b", 0.1191, 0.1597, 0.5894], ["P", "16b", 0.0114, 0.1871, 0.0045], ["O", "16b", 0.0079, 0.1053, 0.4738], ["O", "16b", 0.02, 0.3872, 0.6049], ["O", "16b", 0.0282, 0.1665, 0.8043], ["O", "16b", 0.1043, 0.2592, 0.5023], ["O", "16b", 0.1149, 0.2306, 0.0831]]}}, "notes_on_the_results": {"notes": ["Through its 6 O, Mg shares edges with 2 Ti, and corners with 6 P. Through its 5 O, Ti shares an edge with 1 Mg, and corners with 2 Ti (Ti–O–Ti 152°) and 3 P. Through its 4 O, P shares corners with 3 Mg and 3 Ti.", "The formation energy is relative to hcp Mg, ω-Ti (lower in r²SCAN than its usual form), black P (measured enthalpies usually start from red P or else from white P, which lies higher) and O₂ molecules.", "The crystal lies 91 meV per atom above another structure of this formula, one from the Materials Project in space group P2_1/c. That structure has a formation energy of −2.928 eV per atom and 11.6 Å³ per atom, and is listed with 30 atoms in its primitive cell. On its own mesh of k-points, that structure's gap is 3.7 eV in r²SCAN. The Materials Project or the COD lists a sample in that space group.", "The TiO₂ in the mixture lies 14 meV per atom below its usual form, which is in space group P4_2/mnm (COD 9001681).", "No moments survive from a start with parallel spins.", "The band gap is direct, at the zone-boundary point k = (0.5, 0.5, 0.5). Here k is in the reciprocal axes of the conventional cell."]}, "run_times": {"relaxation_and_ground_state": ["The learned potential PET-MAD, first guess at the structure, which DFT may not use (30 atoms): 18 s on 4 vCPUs (AMD EPYC).", "r²SCAN single point (30 atoms, 32 k-points, spin-polarised): 30 s on 4 vCPUs (AMD EPYC).", "r²SCAN single point (30 atoms, 135 k-points): 14 s on 16 vCPUs (AMD EPYC).", "r²SCAN relaxation (30 atoms, 32 k-points, 6 steps): 20 s on 16 vCPUs (Intel Xeon).", "r²SCAN single point with band energies, 3 runs (30 atoms, 32 k-points): from 12 s (bands at 30 k-points) to 18 s (bands at 43 k-points) on 16 vCPUs (AMD EPYC), summing to 46 s.", "Together these used 25 vCPU-minutes."]}}